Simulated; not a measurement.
{"series": "Ions by the loss of SiH3 from SiMeₙ(SiH3), in the gas", "what_changes": "the number of Me ligands, n", "about": "These values are gathered from the members' own records, and the series may have further members that aren't given here. A pair of members is compared in the methods that have both. The methods disagree on it if two put it in opposite orders, each by more than any stated margin, and it's otherwise too close to tell if one is within that margin. Signs are counted likewise. A percentage is null where the mean size is within the margin. Agreement between methods doesn't show that they're right.", "quantities": [{"quantity": "the threshold at 0 K of dissociative attachment, with the electron on what is lost, in eV", "methods_and_checks": ["A threshold is the least energy that an electron has to bring for the parts at rest, with no barrier or resonance calculated, and a negative one means that the step gives out energy. Single points in PySCF, in a triple-zeta basis with diffuse functions (quadruple zeta for CCSD(T)), on ωB97X-D3(BJ) structures, with a shared spin–orbit shift and, unless the value is vertical, zero-point energy. A member may never have been made. Each ion has the lowest form that any start reached. Other isomers weren't searched for, and may lie lower. Thresholds of attachment aren't checked against measurements."], "members": [{"member": "e⁻ + Si(SiH3) → Si + SiH3⁻", "ωB97M-V": 1.09, "PBE0-D3(BJ)": 1.2, "r²SCAN-D4": 1.14, "B2GP-PLYP-D3(BJ)": 1.21, "CCSD(T)": 1.1}, {"member": "e⁻ + SiMe(SiH3) → SiMe + SiH3⁻", "ωB97M-V": 1.18, "PBE0-D3(BJ)": 1.21, "r²SCAN-D4": 1.13, "B2GP-PLYP-D3(BJ)": 1.29, "CCSD(T)": 1.19}, {"member": "e⁻ + SiMe2(SiH3) → SiMe2 + SiH3⁻", "ωB97M-V": 0.71, "PBE0-D3(BJ)": 1.14, "r²SCAN-D4": 1.19, "B2GP-PLYP-D3(BJ)": 1.07, "CCSD(T)": 0.86}], "agreement": {"margin": 0.05, "all methods": {"on_each_member's_sign": {"agree": 3, "disagree": 0}, "on_each_pair's_order": {"agree": 0, "disagree": 1, "too_close_to_tell": 2}}, "PBE0-D3(BJ) against ωB97M-V": {"on_each_member's_sign": {"agree": 3, "disagree": 0}, "on_each_pair's_order": {"agree": 2, "disagree": 0, "too_close_to_tell": 1}, "mean_difference": 0.19, "mean_absolute_difference_as_percent_of_the_mean_size": 19.1, "mean_absolute_difference_in_changes_between_members_as_percent_of_their_mean_size": 85.1}, "r²SCAN-D4 against ωB97M-V": {"on_each_member's_sign": {"agree": 3, "disagree": 0}, "on_each_pair's_order": {"agree": 0, "disagree": 1, "too_close_to_tell": 2}, "mean_difference": 0.16, "mean_absolute_difference_as_percent_of_the_mean_size": 19.5, "mean_absolute_difference_in_changes_between_members_as_percent_of_their_mean_size": 112.8}, "B2GP-PLYP-D3(BJ) against ωB97M-V": {"on_each_member's_sign": {"agree": 3, "disagree": 0}, "on_each_pair's_order": {"agree": 3, "disagree": 0}, "mean_difference": 0.197, "mean_absolute_difference_as_percent_of_the_mean_size": 19.8, "mean_absolute_difference_in_changes_between_members_as_percent_of_their_mean_size": 53.2}, "CCSD(T) against ωB97M-V": {"on_each_member's_sign": {"agree": 3, "disagree": 0}, "on_each_pair's_order": {"agree": 3, "disagree": 0}, "mean_difference": 0.0567, "mean_absolute_difference_as_percent_of_the_mean_size": 5.7, "mean_absolute_difference_in_changes_between_members_as_percent_of_their_mean_size": 29.8}}}, {"quantity": "the threshold at 0 K of dissociative ionisation, in eV", "methods_and_checks": ["A threshold is the least energy that an electron has to bring for the parts at rest, with no barrier or resonance calculated, and a negative one means that the step gives out energy. Single points in PySCF, in a triple-zeta basis with diffuse functions (quadruple zeta for CCSD(T)), on ωB97X-D3(BJ) structures, with a shared spin–orbit shift and, unless the value is vertical, zero-point energy. A member may never have been made. Each ion has the lowest form that any start reached. Other isomers weren't searched for, and may lie lower. The check that follows covers only the members that are marked as within it. On 16 measured thresholds of dissociative ionisation (of halomethanes, three hydrides and three carbonyls), ωB97M-V is off by a mean of 0.25 eV (2.1%), which passes the limit of 3% that was set beforehand, as do its trends."], "members": [{"member": "e⁻ + Si(SiH3) → Si⁺ + SiH3 + 2 e⁻", "ωB97M-V": 10.43, "PBE0-D3(BJ)": 10.71, "r²SCAN-D4": 10.7, "B2GP-PLYP-D3(BJ)": 10.46, "CCSD(T)": 10.59}, {"member": "e⁻ + SiMe(SiH3) → SiMe⁺ + SiH3 + 2 e⁻", "ωB97M-V": 9.42, "PBE0-D3(BJ)": 9.62, "r²SCAN-D4": 9.57, "B2GP-PLYP-D3(BJ)": 9.48, "CCSD(T)": 9.58}, {"member": "e⁻ + SiMe2(SiH3) → SiMe2⁺ + SiH3 + 2 e⁻", "ωB97M-V": 9.9, "PBE0-D3(BJ)": 10.02, "r²SCAN-D4": 9.94, "B2GP-PLYP-D3(BJ)": 9.95, "CCSD(T)": 10.08}], "agreement": {"margin": 0.05, "all methods": {"on_each_member's_sign": {"agree": 3, "disagree": 0}, "on_each_pair's_order": {"agree": 3, "disagree": 0}}, "PBE0-D3(BJ) against ωB97M-V": {"on_each_member's_sign": {"agree": 3, "disagree": 0}, "on_each_pair's_order": {"agree": 3, "disagree": 0}, "mean_difference": 0.2, "mean_absolute_difference_as_percent_of_the_mean_size": 2.0, "mean_absolute_difference_in_changes_between_members_as_percent_of_their_mean_size": 15.8}, "r²SCAN-D4 against ωB97M-V": {"on_each_member's_sign": {"agree": 3, "disagree": 0}, "on_each_pair's_order": {"agree": 3, "disagree": 0}, "mean_difference": 0.153, "mean_absolute_difference_as_percent_of_the_mean_size": 1.5, "mean_absolute_difference_in_changes_between_members_as_percent_of_their_mean_size": 22.8}, "B2GP-PLYP-D3(BJ) against ωB97M-V": {"on_each_member's_sign": {"agree": 3, "disagree": 0}, "on_each_pair's_order": {"agree": 3, "disagree": 0}, "mean_difference": 0.0467, "mean_absolute_difference_as_percent_of_the_mean_size": 0.5, "mean_absolute_difference_in_changes_between_members_as_percent_of_their_mean_size": 3.0}, "CCSD(T) against ωB97M-V": {"on_each_member's_sign": {"agree": 3, "disagree": 0}, "on_each_pair's_order": {"agree": 3, "disagree": 0}, "mean_difference": 0.167, "mean_absolute_difference_as_percent_of_the_mean_size": 1.7, "mean_absolute_difference_in_changes_between_members_as_percent_of_their_mean_size": 2.0}}}, {"quantity": "the threshold at 0 K of dissociative attachment, with the electron on what remains, in eV", "methods_and_checks": ["A threshold is the least energy that an electron has to bring for the parts at rest, with no barrier or resonance calculated, and a negative one means that the step gives out energy. Single points in PySCF, in a triple-zeta basis with diffuse functions (quadruple zeta for CCSD(T)), on ωB97X-D3(BJ) structures, with a shared spin–orbit shift and, unless the value is vertical, zero-point energy. A member may never have been made. Each ion has the lowest form that any start reached. Other isomers weren't searched for, and may lie lower. Thresholds of attachment aren't checked against measurements."], "members": [{"member": "e⁻ + Si(SiH3) → Si⁻ + SiH3", "ωB97M-V": 1.26, "PBE0-D3(BJ)": 1.07, "r²SCAN-D4": 0.89, "B2GP-PLYP-D3(BJ)": 1.2, "CCSD(T)": 1.07}, {"member": "e⁻ + SiMe(SiH3) → SiMe⁻ + SiH3", "ωB97M-V": 1.93, "PBE0-D3(BJ)": 1.62, "r²SCAN-D4": 1.4, "B2GP-PLYP-D3(BJ)": 1.78, "CCSD(T)": 1.73}, {"member": "e⁻ + SiMe2(SiH3) → SiMe2⁻ + SiH3", "ωB97M-V": 1.83, "PBE0-D3(BJ)": 1.91, "r²SCAN-D4": 1.8, "B2GP-PLYP-D3(BJ)": 1.9, "CCSD(T)": 1.79}], "agreement": {"margin": 0.05, "all methods": {"on_each_member's_sign": {"agree": 3, "disagree": 0}, "on_each_pair's_order": {"agree": 2, "disagree": 1}}, "PBE0-D3(BJ) against ωB97M-V": {"on_each_member's_sign": {"agree": 3, "disagree": 0}, "on_each_pair's_order": {"agree": 2, "disagree": 1}, "mean_difference": -0.14, "mean_absolute_difference_as_percent_of_the_mean_size": 11.6, "mean_absolute_difference_in_changes_between_members_as_percent_of_their_mean_size": 58.2}, "r²SCAN-D4 against ωB97M-V": {"on_each_member's_sign": {"agree": 3, "disagree": 0}, "on_each_pair's_order": {"agree": 2, "disagree": 1}, "mean_difference": -0.31, "mean_absolute_difference_as_percent_of_the_mean_size": 18.5, "mean_absolute_difference_in_changes_between_members_as_percent_of_their_mean_size": 74.6}, "B2GP-PLYP-D3(BJ) against ωB97M-V": {"on_each_member's_sign": {"agree": 3, "disagree": 0}, "on_each_pair's_order": {"agree": 2, "disagree": 1}, "mean_difference": -0.0467, "mean_absolute_difference_as_percent_of_the_mean_size": 5.6, "mean_absolute_difference_in_changes_between_members_as_percent_of_their_mean_size": 32.8}, "CCSD(T) against ωB97M-V": {"on_each_member's_sign": {"agree": 3, "disagree": 0}, "on_each_pair's_order": {"agree": 2, "disagree": 1}, "mean_difference": -0.143, "mean_absolute_difference_as_percent_of_the_mean_size": 8.6, "mean_absolute_difference_in_changes_between_members_as_percent_of_their_mean_size": 23.9}}}]}